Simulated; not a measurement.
{"material": "amorphous Si₇₉Sr₁₆Mg₅ oxynitride with 54% N", "nominal_atomic_percent": {"Mg": 2.08, "N": 31.59, "O": 26.91, "Si": 32.79, "Sr": 6.64}, "how_its_cells_were_made": "The learned potential PET-MAD-S 1.6 cooled 6 melts of about 101 atoms (starting temperature 3800 to 4300 K) at 84 to 94 K/ps, with its pressure corrected to DFT's, to 45% of their starting temperature, and then to 300 K in a few ps. VASP, in r²SCAN+rVV10 without spin, then relaxed each glass's atoms and volume at 0 K. Springs kept the hot anions from pairing. So fast a quench leaves more disorder than a real glass has, and the composition may really crystallise or unmix.", "cells": 6, "density": {"method": "The volume that VASP's r²SCAN+rVV10 gave after the learned potential's quench.", "known_error": "It was 4% from the measured density (root mean square) in 45 oxide glasses and dense films.", "g_per_cm3": 3.08}, "thermal_conductivity": {"method": "Calculated by the harmonic theory of Allen and Feldman, in r²SCAN+rVV10 without spin, by our plane-wave PAW DFT code. That relaxed each cell's atoms again at its volume, to 0.003 eV/Å, and found its force constants by perturbation theory, at 500 eV and Γ. They were interpolated to 4×4×4 wavevectors, with the long-ranged forces of the Born charges. A mode's diffusivity sums its couplings to the others by the heat flux, and we gave that sum's delta function a Gaussian's standard deviation of 1.5 meV, which is four spacings of the lower half of the modes. The modes have Bose–Einstein statistics, and the structure is frozen at every temperature. Anharmonicity, the long free paths of sound waves, any electrons' heat and a film's interfaces are left out.", "known_error": "It usually reads low, and it failed its check on films. For about 55 bulk oxide glasses at room temperature, it gave a median 0.8 of the measured value, and 0.65 to 1.1 for eight in ten. About a quarter of those were measured as diffusivities, which we multiplied by our own heat capacities. For 19 oxide and nitride films the median was 0.8 too, but that range was 0.5 to 1.6, and it predicted the changes between one laboratory's films no better than assuming none. In–Zn and In–Ga–Zn oxides read 0.45 to 0.75, and no oxide of Hf or Zr could be checked. Other temperatures are nearly unchecked, and the cold values can be much lower still, as Si₃N₄'s was at 100 K.", "numerical_tests": "In tests on three to fourteen oxide cells each, other k-points, a higher cutoff or HSE06 moved the value at 300 K by under 2%. Twice the atoms moved Al₂O₃'s by 2%, and SiO₂'s by −1 ± 8%. VASP's force constants, with our own sum, agreed within 3% in two cells.", "cautions": ["Some of these results are doubtful; see the notes after them."], "at_300_k_w_per_m_k": 0.942, "its_standard_error_over_the_cells": 0.02, "by_cell_at_300_k_w_per_m_k": {"1": 0.888, "2": 0.899, "3": 0.984, "4": 1.04, "5": 0.925, "6": 0.913}, "thermal_diffusivity_at_300_k_mm2_per_s": 0.489, "by_temperature_w_per_m_k": {"100 K": 0.399, "150 K": 0.601, "200 K": 0.749, "250 K": 0.859, "300 K": 0.942, "400 K": 1.05, "500 K": 1.12, "600 K": 1.17}, "notes_on_the_results": {"cautions": ["In cell 6, some interpolated modes away from Γ are imaginary, and are left out."]}}, "minimum_thermal_conductivity": {"method": "Cahill and Pohl's formula, for comparison, with the speeds of sound from Voigt's averages of VASP's r²SCAN+rVV10 elastic constants. For those a learned potential proposed how the ions follow a strain.", "known_error": "For about 75 oxides and nitrides, the value at 300 K was a median 1.0 times the measured one, and 0.7 to 1.6 for eight in ten. Such cells' Young's moduli average about a fifth under the measured ones, so the speeds are probably a tenth low.", "longitudinal_and_transverse_speeds_km_per_s": [7.12, 4.14], "at_300_k_w_per_m_k": 1.2, "at_high_temperature_w_per_m_k": 1.5}, "thermodynamics": {"method": "Our harmonic sums over the same r²SCAN+rVV10 modes of our DFT code, at constant volume.", "known_error": "They weren't checked against measurements. They leave out anharmonicity, expansion, the glass transition and the configurational entropy.", "heat_capacity_j_per_g_k": {"100 K": 0.212, "150 K": 0.34, "200 K": 0.451, "250 K": 0.546, "300 K": 0.625, "400 K": 0.743, "500 K": 0.821, "600 K": 0.873}, "vibrational_entropy_at_300_k_j_per_k_and_mole_of_atoms": 13.9, "zero_point_energy_mev_per_atom": 99.7}, "vibrations": {"method": "Our sums over the same harmonic r²SCAN+rVV10 modes and Allen–Feldman diffusivities of our DFT code, with the cells pooled. A participation ratio is 1 where all atoms share a mode's energy equally.", "known_error": "They weren't checked against measurements. In four cells of various glasses, VASP's wavenumbers agreed within about 5 cm⁻¹ (root mean square). So small a cell describes the lowest band poorly, and overstates a localised mode's participation ratio.", "columns": ["per cent of the modes", "their mean diffusivity in mm²/s", "per cent of the conductivity at 300 K", "their mean participation ratio at Γ", "per cent of the infrared intensity at Γ, by the Born charges of every cell"], "by_wavenumber_per_cm": {"0 to 100": [5.3, 0.672, 11.9, 0.1, 0.6], "100 to 200": [11.7, 0.619, 23.2, 0.32, 1.6], "200 to 300": [11.8, 0.612, 21.6, 0.46, 1.6], "300 to 400": [12.7, 0.54, 18.4, 0.47, 3.6], "400 to 500": [11.8, 0.42, 11.6, 0.45, 7.6], "500 to 600": [7.6, 0.319, 4.8, 0.39, 6.1], "600 to 700": [6.8, 0.268, 2.9, 0.31, 5.2], "700 to 800": [7.6, 0.207, 2.0, 0.27, 11.6], "800 to 900": [7.1, 0.184, 1.3, 0.22, 19.6], "900 to 1000": [6.3, 0.217, 1.0, 0.16, 19.7], "1000 to 1100": [5.8, 0.229, 0.8, 0.16, 13.3], "1100 to 1200": [4.4, 0.202, 0.4, 0.1, 7.1], "1200 to 1300": [0.9, 0.092, 0.0, 0.04, 1.9], "1300 to 1400": [0.2, 0.025, 0.0, 0.02, 0.6]}}, "dielectric_response": {"method": "Perturbation theory in r²SCAN+rVV10 by our DFT code, on a shifted 2×2×2 mesh, with the ions' part from the harmonic modes at Γ. One soft mode can dominate that part in a cell, so these are medians over every cell.", "known_error": "These weren't themselves checked against measurements. In 356 oxide cells both constants were a median 2% above those of a method in VASP, whose static constant erred by about 25% against measured oxides. That one was 1.6 to 1.8 times too high for five of nine films with much La or Zr, and only 0.4 to 0.6 of the four highest measured constants, those of Nb₂O₅, SrTa₂O₆, LaLuO₃ and a bismuth borate.", "electronic_dielectric_constant": 3.21, "static_dielectric_constant": 8.78, "mean_born_charges_e": {"Mg": 2.03, "N": -2.24, "O": -1.91, "Si": 3.1, "Sr": 2.49}}, "run_times": ["r²SCAN+rVV10 relaxation, perturbation theory with a field and Allen–Feldman sums in our DFT code, 6 runs (101 to 102 atoms): 363 to 488 s each on 16 vCPUs (AMD EPYC)."]}